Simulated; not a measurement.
{"formula": "TiCl2", "space_group": "P-3m1", "property": "effective masses", "method": {"name": "r²SCAN+U+rVV10 without spin–orbit coupling or phonons, as the bare bands' conductivity masses, averaged over each edge's carriers at 300 K", "program": "The DFT code and BoltzTraP2 26.3.1"}, "notes": ["A carrier's mass is the harmonic mean over directions.", "The distance to the next band is the least at one k-point, among the states within 0.1 eV of the edge.", "The masses are averaged over magnetic domains.", "The moments are held in their order, which a real crystal may have lost at 300 K. Another order, even of nearly the same energy, can halve or double a heavy mass.", "Values are capped at 50 mₑ. A heavier mass is only rough, and the interpolation's noise can make it far too light.", "These masses can depend strongly on the U, and with the same U two codes differed by a quarter in one of our tests. Real carriers in such a crystal may hop as small polarons, which are left out.", "The remaining notes are on the crystal's structure and ground state.", "In our tests on five chlorides and bromides, the gap in r²SCAN with a U was up to 1.5 eV too narrow.", "r²SCAN+U+rVV10 can choose the wrong magnetic order, or give one to a crystal that really has none."], "caution": "Some of these results are doubtful; see the notes after them.", "structure": {"cell": {"a": 3.705, "c": 5.792}, "sites": [["Ti", "1a", 0, 0, 0], ["Cl", "2d", "1/3", "2/3", 0.2416]], "relaxed_in": "r²SCAN+U+rVV10 (U = 1.4 eV on Ti)", "starting_structure": "a calculated one from the Materials Project"}, "values": {"electron_mass_mₑ": 6.1, "electron_masses_by_direction_mₑ": {"in the ab plane": 4.7, "along c": 15}, "electron_density_of_states_mass_mₑ": 5.8, "effective_density_of_conduction_states_at_300_K_per_cm3": 3.5e+20, "distance_to_the_next_conduction_band_of_its_spin_eV": 0.63, "hole_mass_mₑ": 8.4, "hole_masses_by_direction_mₑ": {"in the ab plane": 5.9, "along c": "over 50"}, "hole_density_of_states_mass_mₑ": 12, "effective_density_of_valence_states_at_300_K_per_cm3": 1.1e+21, "distance_to_the_next_valence_band_of_its_spin_eV": 0.02}, "ground_state": {"method": "r²SCAN+U+rVV10", "program": "dft", "energy_above_hull_meV_per_atom": 0, "magnetic_order": "antiferromagnetic", "kind_of_order_is_decided_in_this_method": false}, "notes_on_the_results": {"notes": ["Holes: 5.87 mₑ in the ab plane and 62 along c, with a harmonic mean of 8.41. Their density-of-states mass, with all bands and valleys, is 12.5 mₑ. At the edge's own wavevector, the next band of its spin lies 0.03 eV lower. Among the states within 0.1 eV of the edge, that vertical distance falls to about 0.02 eV.", "The magnetic cell is twice as large as the crystal's primitive cell. That folds the bands, so the next band can be the same one, brought from another wavevector.", "The remaining notes are on the crystal's structure and ground state.", "The crystal's relaxation moved far from the starting structure.", "The lowest calculated mixture of competing phases rests on the fitted energy of Ti, with which that metal's compounds are usually off by 0.1 eV for each of its atoms, and seldom by over 0.3. Alloys and other metal-rich compounds of Ti are left out in r²SCAN+U+rVV10, and one of them might lower the mixture.", "The magnetic order is undecided, since the states that were compared may fill their orbitals differently.", "In its magnetic order, a distortion strains the crystal by up to 0.6%, which is averaged out in the structure that is given."], "on_the_method": {"known_error": "We have no test on magnets or on bands as narrow as its electrons' and holes', whose masses depend strongly on the functional and the U, and whose real carriers often hop as small polarons."}}, "run_times": {"this_property": ["r²SCAN+U+rVV10 single point with band energies, 5 runs (6 atoms, 280 k-points, spin-polarised): from 11 s (bands at 117 k-points) to 19 s (bands at 320 k-points) on 16 vCPUs (AMD EPYC), summing to 71 s.", "BoltzTraP2, band interpolation and Boltzmann transport (6 atoms, 6 bands, 637 irreducible k-points): 11 s on 4 vCPUs (AMD EPYC).", "Together these used 20 vCPU-minutes."]}}